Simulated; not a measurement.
{"formula": "Tl5AcS4", "space_group": "C2/m", "property": "refractive index and optical absorption", "method": {"name": "r²SCAN+rVV10 by independent particles, moved to HSE06's gap, without excitons, local fields, phonons or spin–orbit coupling", "program": "dft", "known_error": "In our tests on 54 crystals with direct gaps over 1.2 eV, it missed the refractive index measured below the gap by 3% on average, while Abbe numbers were about a quarter too high, and absorption near the edge was often only half the measured."}, "notes": ["The onsets share the error of HSE06's gap. In our tests on 150 semiconductors to which it gave 1 to 4 eV, HSE06 missed the measured gap by 0.3 eV on average, and was up to about 1 eV too narrow in ionic ones.", "Coordinates of k are in the reciprocal axes of the conventional cell.", "The remaining notes are on the crystal's structure and ground state.", "Without spin–orbit coupling, a narrow gap in r²SCAN+rVV10 of a compound of Sb, Te, Hg or Tl can be too wide as well as too narrow.", "With spin–orbit coupling a gap in r²SCAN+rVV10 is usually too narrow, so it needn't be nearer the real one than the gap without."], "caution": "Some of these results are doubtful; see the notes after them.", "values": {"refractive_index_at_long_wavelengths": 2.97, "electronic_permittivity": 8.83, "refractive_index_at_589_nm": 3.74, "refractive_index_at_589_nm_by_polarisation": {"at 12° from a": 3.57, "along b": 3.7, "at 37° from c": 3.94}, "birefringence_at_long_wavelengths": 0.112, "birefringence_at_589_nm": 0.369, "abbe_number": null, "onset_of_direct_absorption_at_1_per_μm_eV": 1.92, "onset_above_band_gap_eV": 0.91, "onset_of_direct_absorption_at_10_per_μm_eV": 2.14, "direct_absorption_at_589_nm_per_μm": 9.2, "efficiency_of_an_ideal_solar_cell_0.5_μm_thick_by_direct_absorption_percent": 10.6}, "structure": {"cell": {"a": 18.446, "b": 4.327, "c": 8.291, "beta": 114.91}, "sites": [["Tl", "2a", 0, 0, 0], ["Tl", "4i", 0.2942, 0, 0.1878], ["Tl", "4i", 0.3467, 0, 0.7103], ["Ac", "2c", 0, 0, 0.5], ["S", "4i", 0.1669, 0, 0.5399], ["S", "4i", 0.4537, 0, 0.2282]], "relaxed_in": "r²SCAN+rVV10", "starting_structure": "a calculated one from the Alexandria database"}, "ground_state": {"method": "r²SCAN+rVV10", "program": "dft", "energy_above_hull_meV_per_atom": 35, "magnetic_order": "none"}, "notes_on_the_results": {"notes": ["Every transition is moved up by 0.24 eV, which makes the least direct gap 1.87 eV, as in HSE06. The band gap in HSE06 is 1.00 eV, and without phonons nothing is absorbed between the two.", "The transition across r²SCAN+rVV10's least direct gap, at the zone-boundary point k = (1, 0, −0.5), is allowed: its Kane energy 2|p|²/m is 1.07 eV, as a mean over polarisations.", "The polarisations' onsets lie close together: their spread, from where one reaches 1 per μm to where all do, is 0.06 eV.", "Up to 9 eV, the mean ε₂, smoothed by 0.1 eV, has a peak of 13 at 3.8 eV.", "Light of 589 nm lies above the direct gap, so the index there is the real part of a complex one, which we haven't tested and which can change fast with the wavelength. The mean index doesn't rise from 656 nm to 486, where it is 3.63 and 3.60, so it has no Abbe number.", "Sunlight (AM1.5G) offers 48.1 mA/cm² above the band gap of 1.00 eV, of which a film 500 nm thick on a mirror, with no reflection at its front, absorbs 16.8 by direct transitions. With only the radiative loss of a perfect absorber with that gap, a film's efficiency would be 10.6%. With so indirect a gap a real film also absorbs with a phonon's help, as silicon does, and could be far more efficient.", "Spin–orbit coupling, which is left out, narrows the least direct gap by 0.23 eV, and may move the onsets by as much. The absorption at 589 nm could then be much stronger."]}, "run_times": {"this_property": ["HSE06 single point with band energies (10 atoms, 80 k-points, bands at 6 k-points): 29 s on 32 vCPUs (Intel Xeon).", "r²SCAN+rVV10 single point with independent-particle optics, 2 runs (10 atoms, 135 k-points): 34 s (1 k-point for the optics, 32 empty bands) and 3.8 min (65 empty bands, k·p interpolation between the k-points) on 16 vCPUs.", "Together these used 85 vCPU-minutes."]}}